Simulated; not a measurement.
{"formula": "InGa3O6", "space_group": "Cm", "property": "Seebeck coefficient against doping and temperature", "of": {"carriers": "electrons"}, "method": {"name": "Boltzmann equation at a constant relaxation time, on HSE06's bands with spin–orbit coupling, as our own script fitted them to its levels and r²SCAN's", "program": "The DFT code and BoltzTraP2 26.3.1"}, "notes": ["BoltzTraP2 interpolated the bands from 554 k-points that symmetry leaves distinct, and misses further points near the edges by about 1 meV.", "Each mass is that of one parabolic band with as many electrons and the same conductivity or Seebeck coefficient.", "The values without an axis are for grains of all orientations side by side. In so low a symmetry the axes are the conductivity's principal ones, which are found anew at each doping and temperature.", "While one sign of carrier conducts, the coefficient depends on how the relaxation time changes with energy, and not on its length. The second set of values has scattering in proportion to the density of states, which in doped crystals missed measurements by more, nearly always falling short, and sometimes had the wrong sign.", "The highest power factor is sought among the dopings of 10¹⁷ to 10²¹ per cm³ that give the coefficient the carriers' own sign, and leave the Fermi level within 0.5 eV of the gap.", "Doping only moves the Fermi level in the static crystal's bands, which is crude at 10²¹ per cm³. Phonon drag and polarons are left out, and whether the crystal can be so doped or so heated isn't calculated.", "The remaining notes are on the crystal's structure and ground state.", "The gap of an oxide of Zn, Cd, In or tetravalent Sn in r²SCAN is often half the real one."], "caution": "Some of these results are doubtful; see the notes after them.", "structure": {"cell": {"a": 11.506, "b": 3.174, "c": 6.763, "beta": 109.02}, "sites": [["In", "2a", 0, 0, 0], ["Ga", "2a", 0.2506, 0, 0.656], ["Ga", "2a", 0.4943, 0, 0.5226], ["Ga", "2a", 0.7876, 0, 0.2452], ["O", "2a", 0.3602, 0, 0.9164], ["O", "2a", 0.3065, 0, 0.4133], ["O", "2a", 0.6669, 0, 0.5822], ["O", "2a", 0.6329, 0, 0.074], ["O", "2a", 0.9572, 0, 0.291], ["O", "2a", 0.9924, 0, 0.6826]], "relaxed_in": "r²SCAN", "starting_structure": "a calculated one from the Alexandria database"}, "values": {"net_doping_per_cm3": [1e+18, 1e+19, 1e+20, 1e+21], "seebeck_coefficient_microvolt_per_K": {"300 K": [-324, -144, -38, null], "600 K": [-414, -222, -74, null], "900 K": [-467, -272, -106, null]}, "seebeck_coefficient_with_scattering_by_density_of_states_microvolt_per_K": {"300 K": [-276, -107, -21, null], "600 K": [-365, -178, -45, null], "900 K": [-417, -224, -68, null]}, "seebeck_coefficient_by_axis_microvolt_per_K": {"best conducting": {"300 K": [-324, -144, -38, null], "600 K": [-414, -223, -75, null], "900 K": [-468, -273, -107, null]}, "second": {"300 K": [-324, -144, -38, null], "600 K": [-413, -222, -74, null], "900 K": [-466, -272, -107, null]}, "third": {"300 K": [-324, -144, -38, null], "600 K": [-414, -222, -74, null], "900 K": [-467, -273, -106, null]}}, "conductivity_over_relaxation_time_1e18_per_ohm_m_s": {"300 K": [0.1, 1.0, 9.4, null], "600 K": [0.1, 1.0, 9.3, null], "900 K": [0.098, 0.97, 9.1, null]}, "conductivity_over_relaxation_time_by_axis_1e18_per_ohm_m_s": {"best conducting": {"300 K": [0.11, 1.1, 10, null], "600 K": [0.11, 1.1, 9.9, null], "900 K": [0.1, 1.0, 9.7, null]}, "second": {"300 K": [0.1, 1.0, 9.1, null], "600 K": [0.099, 0.98, 9.0, null], "900 K": [0.095, 0.95, 8.9, null]}, "third": {"300 K": [0.1, 0.99, 9.1, null], "600 K": [0.098, 0.97, 9.0, null], "900 K": [0.095, 0.94, 8.8, null]}}, "fermi_level_above_the_conduction_band_bottom_eV": {"300 K": [-0.03, 0.05, 0.28, null], "600 K": [-0.12, 0.02, 0.27, null], "900 K": [-0.23, -0.04, 0.25, null]}, "conductivity_mass_in_electron_masses": {"300 K": [0.27, 0.27, 0.3, null], "600 K": [0.28, 0.28, 0.3, null], "900 K": [0.29, 0.29, 0.31, null]}, "seebeck_mass_in_electron_masses": {"300 K": [0.27, 0.27, 0.27, null], "600 K": [0.27, 0.27, 0.28, null], "900 K": [0.27, 0.27, 0.28, null]}, "highest_power_factor_over_relaxation_time_1e10_W_per_m_K2_s": {"300 K": 2.1, "600 K": 5.9, "900 K": 11}, "doping_at_that_power_factor_per_cm3": {"300 K": 1e+19, "600 K": 3e+19, "900 K": 6e+19}, "seebeck_coefficient_at_that_power_factor_microvolt_per_K": {"300 K": -129, "600 K": -136, "900 K": -134}, "gap_of_these_bands_eV": 3.35}, "ground_state": {"method": "r²SCAN", "program": "dft", "energy_above_hull_meV_per_atom": 96, "magnetic_order": "none"}, "notes_on_the_results": {"notes": ["The bands are r²SCAN's, corrected by a fit to HSE06's own levels at 74 k-points. Near the edges the fit misses a point that is left out of it by about 8 meV, on average.", "The bands have a gap of 3.35 eV, against a gap of 2.34 eV in r²SCAN with spin–orbit coupling.", "Within 0.3 eV of their bottom, the conduction bands have minima at Γ (one valley).", "A null Seebeck coefficient at one doping is where the Fermi level would lie over 0.5 eV beyond the gap, which wasn't calculated.", "The remaining notes are on the crystal's structure and ground state.", "The crystal's relaxation moved far from the starting structure."], "on_the_method": {"known_error": "In our only tests with gaps over 1 eV in r²SCAN, on three oxides and TiCoSb, whose gaps reach 2.2 eV, it fell short of all 14 measured coefficients, typically by a third."}}, "run_times": {"this_property": ["r²SCAN+SOC single point with band energies, 8 runs (10 atoms, 96 k-points): from 10 s (bands at 13 k-points) to 24 s (bands at 123 k-points) on 16 vCPUs (AMD EPYC), summing to 2.4 min.", "Gaussian-process model of a hybrid's correction to the bands, 4 runs: 3 to 8 s each on 4 vCPUs (Intel Xeon), summing to 22 s.", "HSE06+SOC single point with band energies, 3 runs (10 atoms, 36 k-points, light settings): from 69 s (bands at 19 k-points) to 93 s (bands at 23 k-points) on 16 vCPUs (AMD EPYC), summing to 4.0 min.", "BoltzTraP2, band interpolation and Boltzmann transport (10 atoms, 14 bands, 554 irreducible k-points): 13 s on 4 vCPUs (Intel Xeon).", "BoltzTraP2, band interpolation and search for valleys (10 atoms, 14 bands, 554 irreducible k-points): 8 s on 4 vCPUs (Intel Xeon).", "Together these used 1.7 vCPU-hours."]}}